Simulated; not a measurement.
{"formula": "Ta4Nb3Au2", "space_group": "C2/m", "property": "Bader charges", "method": {"name": "r²SCAN, with Bader's analysis of the density", "program": "our DFT code", "known_error": "In our tests on over 100 crystals, our DFT code's and VASP's mean charges of an element differed by 0.01 e in the median, and by about 0.3 e at most, in perchlorates, where our DFT code's match a calculation with all the electrons."}, "notes": ["Sites are numbered by element in the order of the structure's list, and are given only where an element's atoms differ by 0.05 e or more.", "A Bader charge is not an oxidation state: in a salt it's usually smaller, and in an alloy it also counts how the atoms share the space.", "Our own script averages the atoms' charges, and gives any maximum of the density on a bond between two like atoms of a non-metal or metalloid to those atoms.", "Electrons between the atoms, as in an electride, count as an atom's unless the density has a maximum there.", "The values leave out spin–orbit coupling."], "structure": {"cell": {"a": 10.1, "b": 3.479, "c": 9.545, "beta": 107.11}, "sites": [["Ta", "4i", 0.0059, 0, 0.6658], ["Ta", "4i", 0.3376, 0, 0.1054], ["Nb", "2a", 0, 0, 0], ["Nb", "4i", 0.3365, 0, 0.4488], ["Au", "4i", 0.3284, 0, 0.7718]], "relaxed_in": "r²SCAN", "starting_structure": "a calculated one from the Alexandria database"}, "values": {"mean_charges_e": {"Ta": 0.38, "Nb": 0.46, "Au": -1.45}, "charges_of_unlike_sites_e": {"Ta1": 0.35, "Ta2": 0.41, "Nb1": 0.51, "Nb2": 0.44}, "mean_basin_volumes_Å3": {"Ta": 17.1, "Nb": 16.0, "Au": 22.0}}, "ground_state": {"method": "r²SCAN", "program": "our DFT code", "energy_above_hull_meV_per_atom": 91, "magnetic_order": "none"}, "run_times": {"this_property": ["Our DFT code, r²SCAN single point with Bader charges (9 atoms, 588 k-points): 19 s on 16 vCPUs (AMD EPYC)."]}}